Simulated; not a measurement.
{"formula": "Li2Fe2TiO5", "space_group": "P1", "property": "magnetic ground state among collinear orders", "method": {"name": "r²SCAN+U (U = 2.5 eV on Fe and 1.4 eV on Ti)", "program": "dft", "known_error": "On oxides and halides with a U in our tests, it told rightly whether a magnet has a net moment or is an antiferromagnet in 158 of 184, missed measured ordered moments by 0.3 μB on average, and gave an order to 10 of 11 that really have none. Its competing phases and elements may have used any of our builds. Put on one zero, their energies agreed within 0.13 meV per atom in nine of ten, but about one magnetic run in fifty ended in another state."}, "notes": ["The moments are spins alone, and a site's is that within a sphere whose radius is about 0.4 of its atom's shortest bond.", "A label such as Fe1 counts that element's sites, in the structure's order.", "In our tests on oxides, the gap in r²SCAN with a U missed measured ones by 0.5 eV on average, and was about as often too wide as too narrow."], "caution": "Some of these results are doubtful; see the notes after them.", "structure": {"cell": {"a": 5.14, "b": 5.15, "c": 7.836, "alpha": 71.06, "beta": 83.71, "gamma": 69.97}, "sites": [["Li", "1a", 0, 0, 0], ["Li", "1a", -0.0018, 0.1966, 0.6083], ["Li", "1a", 0.4942, 0.2634, 0.4159], ["Li", "1a", 0.5137, 0.6842, 0.6094], ["Fe", "1a", 0.0293, 0.6054, 0.8053], ["Fe", "1a", 0.5087, 0.485, 0.0158], ["Fe", "1a", 0.502, 0.8801, 0.2178], ["Fe", "1a", 0.9947, 0.3859, 0.212], ["Ti", "1a", 0.0161, 0.7806, 0.4151], ["Ti", "1a", 0.5089, 0.0881, 0.7977], ["O", "1a", 0.2313, 0.0126, 0.4196], ["O", "1a", 0.2444, 0.6218, 0.2252], ["O", "1a", 0.258, 0.4293, 0.609], ["O", "1a", 0.2693, 0.2171, 1.0021], ["O", "1a", 0.2673, 0.8551, 0.8097], ["O", "1a", 0.7249, 0.3254, 0.8149], ["O", "1a", 0.7484, 0.7609, 0.9935], ["O", "1a", 0.7484, 0.9437, 0.6118], ["O", "1a", 0.7757, 0.1181, 0.2283], ["O", "1a", 0.7692, 0.5698, 0.4129]], "relaxed_in": "r²SCAN+U (U = 2.5 eV on Fe and 1.4 eV on Ti)", "starting_structure": "a calculated one from the Materials Project"}, "values": {"magnetic_order": "antiferromagnetic", "kind_of_order_is_decided_in_this_method": true, "net_moment_μB_per_formula_unit": 0.0, "site_moments_μB": {"Fe1": [3.46, -3.46], "Fe2": [3.44, -3.44], "Fe3": [3.4, -3.4], "Fe4": [3.39, -3.39], "Ti2": [0.05, -0.05], "O1": [0.07, -0.07], "O3": [0.04, -0.04], "O5": [0.1, -0.1], "O6": [0.03, -0.03], "O7": [0.06, -0.06], "O8": [0.04, -0.04], "O9": [0.05, -0.05], "O10": [0.09, -0.09]}, "list_of_orders": [{"order": "the ground state's order (spins opposed in none of the Fe3–Fe4 pairs at 2.98 Å, all of the Fe2–Fe3 pairs at 3.01 Å, all of the Fe3–Fe4 pairs at 4.20 Å, all at 4.23 Å, all of the Fe1–Fe3 pairs at 4.24 Å and none at 4.98 Å)", "energy_meV_per_magnetic_atom": -14.7}, {"order": "spins opposed in none of the Fe3–Fe4 pairs at 2.98 Å, all of the Fe2–Fe3 pairs at 3.01 Å, all of the Fe3–Fe4 pairs at 4.20 Å, all at 4.23 Å, all of the Fe1–Fe3 pairs at 4.24 Å and all at 4.98 Å", "energy_meV_per_magnetic_atom": -14.4}, {"order": "spins opposed in all of the Fe3–Fe4 pairs at 2.98 Å, none of the Fe2–Fe3 pairs at 3.01 Å, none of the Fe3–Fe4 pairs at 4.20 Å, all at 4.23 Å, none of the Fe1–Fe3 pairs at 4.24 Å and none at 4.98 Å", "energy_meV_per_magnetic_atom": -5.8}, {"order": "parallel spins", "energy_meV_per_magnetic_atom": 0}]}, "ground_state": {"method": "r²SCAN+U", "program": "dft", "energy_above_hull_meV_per_atom": 45}, "notes_on_the_results": {"notes": ["By their coarse meshes of k-points, the list's energies can be several meV off.", "Another structure of this formula, one from the Materials Project in space group P1 too but with its atoms arranged differently, lies 13 meV per atom below the crystal.", "The lowest calculated mixture of competing phases rests on the fitted energy of Fe, with which that metal's compounds are usually off by 0.1 eV for each of its atoms, and seldom by over 0.3. Alloys and other metal-rich compounds of Fe are left out in r²SCAN+U, and one of them might lower the mixture.", "Spins are parallel out to 2.98 Å, and opposed in all of the Fe2–Fe3 pairs at 3.01 Å and in all of the Fe2–Fe4 pairs at 3.02 Å. The spins form (110) layers 1.0 to 1.6 Å apart, three up and three down. The pairs that O bridges at over 140° are Fe–O–Fe at 4.20 to 4.27 Å (171 to 176°), all opposed.", "This is the lowest state found from 36 collinear starts. The list's distances and energies, per Fe, are from rougher runs with fewer k-points, on the structure relaxed from parallel spins. With the full k-points, and relaxed only where that promised a gain, this state lies 14.6 meV per Fe below parallel spins. Relaxing this order promised next to no gain, so its structure is the one to which the parallel start relaxed. The list leaves out further states, from −5.6 up.", "The electrons with a U may settle in several states, and this is the lowest that a search found in this cell."]}}